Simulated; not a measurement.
{"formula": "CaPd2GaGe", "space_group": "P4/nmm", "property": "Bader charges", "method": {"name": "r²SCAN, with Bader's analysis of the density", "program": "our DFT code", "known_error": "In our tests on over 100 crystals, our DFT code's and VASP's mean charges of an element differed by 0.01 e in the median, and by about 0.3 e at most, in perchlorates, where our DFT code's match a calculation with all the electrons."}, "notes": ["Sites are numbered by element in the order of the structure's list, and are given only where an element's atoms differ by 0.05 e or more.", "A Bader charge is not an oxidation state: in a salt it's usually smaller, and in an alloy it also counts how the atoms share the space.", "Our own script averages the atoms' charges, and gives any maximum of the density on a bond between two like atoms of a non-metal or metalloid to those atoms.", "Electrons between the atoms, as in an electride, count as an atom's unless the density has a maximum there."], "values": {"mean_charges_e": {"Ca": 1.44, "Pd": -0.82, "Ga": 0.24, "Ge": -0.04}, "charges_of_unlike_sites_e": {"Pd1": -0.58, "Pd2": -1.06}, "mean_basin_volumes_Å3": {"Ca": 13.9, "Pd": 22.0, "Ga": 16.9, "Ge": 18.7}}, "structure": {"origin_choice": 2, "cell": {"a": 4.225, "c": 10.486}, "sites": [["Ca", "2c", 0.25, 0.25, 0.2466], ["Pd", "2a", 0.75, 0.25, 0], ["Pd", "2c", 0.25, 0.25, 0.6357], ["Ga", "2b", 0.75, 0.25, 0.5], ["Ge", "2c", 0.25, 0.25, 0.871]], "relaxed_in": "r²SCAN", "starting_structure": "a calculated one from the Open Quantum Materials Database"}, "ground_state": {"method": "r²SCAN", "program": "our DFT code", "energy_above_hull_meV_per_atom": 26, "magnetic_order": "none"}, "run_times": {"this_property": ["Our DFT code, r²SCAN single point with Bader charges (10 atoms, 486 k-points): 30 s on 4 vCPUs (AMD EPYC)."]}}